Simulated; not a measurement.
{"formula": "C2H6N2O", "space_group": "P2_12_12_1", "property": "refractive index and optical absorption", "method": {"name": "r²SCAN+rVV10 by independent particles, moved to HSE06's gap, without excitons, local fields, phonons or spin–orbit coupling", "program": "dft", "known_error": "In our tests on three crystals of molecules or rare-gas atoms the refractive index was 6 to 9% too high, partly because their relaxed cells are denser than the measured ones."}, "notes": ["The onsets rest on HSE06's gap, which is too narrow in such crystals, and leave out excitons, which lower a real edge and so take back much of that error, or reverse it. In our two tests, that gap lay 0.3 and 0.4 eV above the measured edge of absorption.", "Coordinates of k are in the reciprocal axes of the conventional cell.", "The remaining notes are on the crystal's structure and ground state.", "In a crystal of molecules, the gap in r²SCAN+rVV10 was typically 35 to 45% narrower than by G₀W₀ in our tests."], "structure": {"cell": {"a": 4.953, "b": 7.721, "c": 9.24}, "sites": [["C", "4a", 0.0177, 0.0158, 0.3937], ["C", "4a", 0.2066, 0.6024, 0.0268], ["H", "4a", 0.0489, 0.663, 0.2849], ["H", "4a", 0.0492, 0.2592, 0.9276], ["H", "4a", 0.1003, 0.4438, 0.5688], ["H", "4a", 0.1972, 0.742, 0.0434], ["H", "4a", 0.1965, 0.5752, 0.9113], ["H", "4a", 0.2171, 0.0175, 0.1988], ["O", "4a", 0.1654, 0.1874, 0.8621], ["N", "4a", 0.0762, 0.0749, 0.2611], ["N", "4a", 0.1414, 0.8885, 0.458]], "relaxed_in": "r²SCAN+rVV10", "starting_structure": "a measured one from the Crystallography Open Database"}, "values": {"refractive_index_at_long_wavelengths": 1.63, "electronic_permittivity": 2.66, "refractive_index_at_589_nm": 1.65, "refractive_index_at_589_nm_by_polarisation": {"along a": 1.62, "along b": 1.68, "along c": 1.66}, "birefringence_at_long_wavelengths": 0.053, "birefringence_at_589_nm": 0.062, "abbe_number": 42, "onset_of_direct_absorption_at_1_per_μm_eV": 6.08, "onset_above_band_gap_eV": 0.02, "onset_of_direct_absorption_at_10_per_μm_eV": 6.09, "direct_absorption_at_589_nm_per_μm": 0, "efficiency_of_an_ideal_solar_cell_0.5_μm_thick_by_direct_absorption_percent": 0.0}, "ground_state": {"method": "r²SCAN+rVV10", "program": "dft", "energy_above_hull_meV_per_atom": 244, "magnetic_order": "none"}, "notes_on_the_results": {"notes": ["Every transition is moved up by 1.10 eV, which makes the least direct gap 6.08 eV, as in HSE06. That is also its band gap, to within 0.02 eV.", "The transition across r²SCAN+rVV10's least direct gap, at a point near k = (0.39, 0, 0), is weak: its Kane energy 2|p|²/m is 0.55 eV, as a mean over polarisations (0.00 along a, 0.65 along b and 1.0 along c). The first transition at that point whose mean Kane energy is 1 eV or more lies 0.14 eV higher. But absorption is strong just above that gap, so the transition across the least direct gap doesn't describe the edge.", "The polarisations' onsets lie close together: their spread, from where one reaches 1 per μm to where all do, is 0.01 eV.", "Up to 13 eV, the mean ε₂, smoothed by 0.1 eV, has 5 peaks, of which the lowest in energy and the most prominent are 5.5 at 6.3 eV, 3.1 at 8.9 eV, 2.0 at 11.0 eV and 2.2 at 11.7 eV.", "The remaining notes are on the crystal's structure and ground state.", "Its volume ends 6% smaller than in the measured structure from which it began. The calculation leaves out thermal and zero-point expansion.", "Another structure of this formula, in space group P2_1/c, made of separate C₂H₆ON₂ molecules whose atoms are bonded differently, lies 181 meV per atom below the crystal."]}, "run_times": {"this_property": ["HSE06 single point with band energies (44 atoms, 16 k-points, bands at 5 k-points): 16 s on 16 vCPUs (AMD EPYC).", "r²SCAN+rVV10 single point with independent-particle optics (44 atoms, 54 k-points, 155 bands, k·p interpolation between the k-points): 39 s on 16 vCPUs (Intel Xeon).", "r²SCAN+rVV10 single point with independent-particle optics (44 atoms, 54 k-points, 1 k-point for the optics, 67 empty bands): 25 s on 16 vCPUs (Intel Xeon).", "Together these used 21 vCPU-minutes."]}}